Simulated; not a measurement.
{"formula": "TlAgRuF6", "space_group": "C2", "property": "refractive index and optical absorption", "method": {"name": "r²SCAN by independent particles, moved to HSE06's gap, without excitons, local fields, phonons or spin–orbit coupling", "program": "dft", "known_error": "We have no test on magnets, and in our tests on 54 other crystals with direct gaps over 1.2 eV, it missed the refractive index measured below the gap by 3% on average."}, "notes": ["Spin–orbit coupling, which is left out, may change the gap and this spectrum.", "The onsets share the error of HSE06's gap. In our one test on a magnet of a 4d or 5d metal HSE06's gap was about 2 eV wider than the measured one, and in 44 magnetic insulators of 3d metals it missed by 0.7 eV on average.", "The remaining notes are on the crystal's structure and ground state.", "The magnetic orders were compared without spin–orbit coupling, which is strong on Ru, and can change which is lowest.", "r²SCAN can choose the wrong magnetic order, or give one to a crystal that really has none."], "caution": "Some of these results are doubtful; see the notes after them.", "values": {"refractive_index_at_long_wavelengths": 1.7, "electronic_permittivity": 2.88, "refractive_index_at_589_nm": 1.74, "refractive_index_at_589_nm_by_polarisation": {"along c": 1.71, "at 14° from b": 1.76, "at 14° from a": 1.76}, "birefringence_at_long_wavelengths": 0.044, "birefringence_at_589_nm": 0.055, "abbe_number": null, "onset_of_direct_absorption_at_1_per_μm_eV": 2.48, "onset_above_band_gap_eV": 0.04, "onset_of_direct_absorption_at_10_per_μm_eV": 3.6, "direct_absorption_at_589_nm_per_μm": 0, "efficiency_of_an_ideal_solar_cell_0.5_μm_thick_by_direct_absorption_percent": 4.5}, "structure": {"cell": {"a": 6.349, "b": 9.665, "c": 5.32, "beta": 92.32}, "sites": [["Tl", "2a", 0, 0, 0], ["Ag", "2b", 0, 0.7053, 0.5], ["Ru", "2b", 0, 0.3403, 0.5], ["F", "4c", 0.1394, 0.4862, 0.6859], ["F", "4c", 0.1496, 0.199, 0.6885], ["F", "4c", 0.2328, 0.3327, 0.272]], "relaxed_in": "r²SCAN", "starting_structure": "a calculated one from the Alexandria database"}, "ground_state": {"method": "r²SCAN", "program": "dft", "energy_above_hull_meV_per_atom": 29, "magnetic_order": "antiferromagnetic"}, "notes_on_the_results": {"notes": ["Every transition is moved up by 1.77 eV, which makes the least direct gap 2.48 eV, as in HSE06. The band gap in HSE06 is 2.45 eV, and without phonons nothing is absorbed between the two.", "The transition across r²SCAN's least direct gap is forbidden or nearly so: its Kane energy 2|p|²/m is under 0.01 eV. No transition at that point up to 3.0 eV higher has a mean Kane energy of 1 eV.", "The polarisations' onsets lie close together: their spread, from where one reaches 1 per μm to where all do, is 0.02 eV.", "Up to 9 eV, the mean ε₂, smoothed by 0.1 eV, has peaks of 1.1 at 3.7 eV, 1.1 at 5.0 eV, 0.60 at 5.6 eV and 3.3 at 6.9 eV.", "The mean index rises by 0.0302 from 656 to 486 nm, for an Abbe number of 24.6, which doesn't count, since the crystal absorbs at or near those wavelengths.", "Sunlight (AM1.5G) offers 6.9 mA/cm² above the band gap of 2.45 eV, of which a film 500 nm thick on a mirror, with no reflection at its front, absorbs 2.3. With only the radiative loss of a perfect absorber with that gap, a film's efficiency would be 4.5%. That is as uncertain as the absorption near the edge.", "The shift exceeds the gap that it corrects, so the strength of the absorption near the edge is uncertain. Where that absorption is strong, the index is uncertain too, even at long wavelengths. In a magnet one shift for all transitions is crude, and those within an ion's own shell, which colour many such crystals, are missing. With Tl, spin–orbit coupling could lower the edge by anything from almost nothing to about 1.2 eV, and no value from this spectrum is corrected for that. If p, d or f levels of Tl form a band edge, spin–orbit coupling mixes them, which can brighten a weak or forbidden transition, though not one that parity forbids.", "The remaining notes are on the crystal's structure and ground state.", "The crystal's relaxation began in space group P312 with 9 atoms in the primitive cell, and didn't keep that symmetry.", "Without a U, the gap in r²SCAN of a compound with moments on an open d shell can be several times too narrow."]}, "run_times": {"this_property": ["HSE06 single point with band energies (18 atoms, 30 k-points, bands at 4 k-points, spin-polarised): 2.2 min on 16 vCPUs (Intel Xeon).", "r²SCAN single point with independent-particle optics (18 atoms, 144 k-points, 165 bands, k·p interpolation between the k-points, spin-polarised): 67 s on 16 vCPUs (AMD EPYC).", "r²SCAN single point with independent-particle optics (18 atoms, 144 k-points, 1 k-point for the optics, 35 empty bands, spin-polarised): 59 s on 16 vCPUs (Intel Xeon).", "Together these used 68 vCPU-minutes."]}}